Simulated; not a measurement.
{"formula": "Sc3TlC", "space_group": "Pm-3m", "property": "Seebeck coefficient against doping and temperature", "of": {"carriers": "holes"}, "method": {"name": "Boltzmann equation at a constant relaxation time, on r²SCAN's bands with spin–orbit coupling", "program": "The DFT code and BoltzTraP2 26.3.1", "known_error": "In our tests on six undoped semimetals at 300 K, it had the wrong sign in four, and missed the measured coefficients by 9 to 177 μV/K. In later tests with the DFT code on ScAs and WSi₂, whose bands overlap by over 1 eV, it had the right signs, and missed their small coefficients by up to 7 μV/K. In our tests on 18 doped crystals with gaps under 1 eV in r²SCAN, it missed 76 measured coefficients by 24 μV/K in the median, and nine in ten by under 100."}, "notes": ["BoltzTraP2 interpolated the bands from 80 k-points that symmetry leaves distinct, and misses further points near the edges by about 1 meV.", "Each mass is that of one parabolic band with as many holes and the same conductivity or Seebeck coefficient. Those are of the holes alone, and count the undoped crystal's own among them.", "While one sign of carrier conducts, the coefficient depends on how the relaxation time changes with energy, and not on its length. The second set of values has scattering in proportion to the density of states, which in doped crystals missed measurements by more, nearly always falling short, and sometimes had the wrong sign. Among undoped semimetals it had the measured sign in CoSi, NbP, NbAs, TaAs and ScAs, but on r²SCAN's bands not in Fe₂VAl.", "Doping only moves the Fermi level in the static crystal's bands, which is crude at 10²¹ per cm³. Phonon drag and polarons are left out, and whether the crystal can be so doped or so heated isn't calculated."], "caution": "Some of these results are doubtful; see the notes after them.", "structure": {"cell": {"a": 4.536}, "sites": [["Sc", "3c", 0, 0.5, 0.5], ["Tl", "1a", 0, 0, 0], ["C", "1b", 0.5, 0.5, 0.5]], "relaxed_in": "r²SCAN", "starting_structure": "a calculated one from the Materials Project"}, "values": {"net_doping_per_cm3": [1e+18, 1e+19, 1e+20, 1e+21], "seebeck_coefficient_microvolt_per_K": {"300 K": [-32, -24, 59, 61], "600 K": [-1, 4, 47, 103], "900 K": [7, 10, 33, 118]}, "seebeck_coefficient_with_scattering_by_density_of_states_microvolt_per_K": {"300 K": [21, 22, 23, 40], "600 K": [19, 20, 27, 50], "900 K": [21, 22, 28, 51]}, "conductivity_over_relaxation_time_1e18_per_ohm_m_s": {"300 K": [4.2, 4.1, 4.6, 27], "600 K": [8.2, 8.2, 8.5, 27], "900 K": [14, 14, 14, 27]}, "undoped_seebeck_coefficient_microvolt_per_K": {"300 K": -33, "600 K": -1, "900 K": 7}, "undoped_seebeck_coefficient_with_scattering_by_density_of_states_microvolt_per_K": {"300 K": 21, "600 K": 19, "900 K": 21}, "undoped_conductivity_over_relaxation_time_1e18_per_ohm_m_s": {"300 K": 4.2, "600 K": 8.2, "900 K": 14}, "undoped_carriers_of_each_sign_per_cm3": {"300 K": 5.3e+19, "600 K": 1.4e+20, "900 K": 2.8e+20}, "fermi_level_below_the_valence_band_top_eV": {"300 K": [0.07, 0.07, 0.11, 0.27], "600 K": [0.08, 0.08, 0.1, 0.26], "900 K": [0.08, 0.08, 0.1, 0.24]}, "conductivity_mass_in_electron_masses": {"300 K": [0.72, 0.73, 0.8, 1.1], "600 K": [0.91, 0.91, 0.93, 1.1], "900 K": [1.0, 1.0, 1.0, 1.1]}, "seebeck_mass_in_electron_masses": {"300 K": [0.81, 0.82, 1.0, 2.1], "600 K": [1.4, 1.4, 1.5, 1.9], "900 K": [1.7, 1.7, 1.7, 1.9]}, "highest_power_factor_over_relaxation_time_1e10_W_per_m_K2_s": {"300 K": 10, "600 K": 28, "900 K": 38}, "doping_at_that_power_factor_per_cm3": {"300 K": 9e+20, "600 K": 1e+21, "900 K": 1e+21}, "seebeck_coefficient_at_that_power_factor_microvolt_per_K": {"300 K": 67, "600 K": 103, "900 K": 118}, "overlap_of_these_bands_eV": 0.07}, "ground_state": {"method": "r²SCAN", "program": "dft", "energy_above_hull_meV_per_atom": 0, "magnetic_order": "none"}, "notes_on_the_results": {"notes": ["The undoped crystal's own electrons and holes change the coefficient by 10 μV/K or more up to 10²⁰ per cm³ at 300 K, up to 10²⁰ at 600 K and up to 10²¹ at 900 K, and the second set's often at heavier doping and lower temperature too. Those values, of which some even have their sign reversed, hang on the overlap, and on giving electrons and holes the same relaxation time. r²SCAN can close a real gap. HSE06 gives these bands no gap.", "The bands have an overlap of 0.07 eV, against an overlap of 0.12 eV without spin–orbit coupling. A narrow gap or an overlap can change much with the method, and these results with it.", "Within 0.3 eV of their top, the valence bands have maxima at Γ (one valley), at a point near k = (0.11, 0, 0) (6 valleys, 0.15 eV lower) and at Γ (one valley, 0.22 eV lower). Here k is in the reciprocal axes of the conventional cell. Valleys with a barrier of under 15 meV between them count as one.", "If the real crystal has a gap, even HSE06 may leave it too narrow or closed, since the structure was relaxed without one, which can move the bonds that set it.", "The undoped values hang on the overlap, and the coefficient above all on the assumption that electrons and holes have the same relaxation time. At 300 and 600 K the two sets disagree even in its sign, so the bands alone don't settle it.", "The highest power factor is sought among the dopings of 10¹⁷ to 10²¹ per cm³ that give the coefficient the carriers' own sign, and leave the Fermi level within 0.5 eV of the overlap. At 600 and 900 K it is still rising at one of those limits. At 300 K its coefficient is under 100 μV/K in size, so the carriers' own conduction of heat would leave a poor thermoelectric.", "The remaining notes are on the crystal's structure and ground state.", "The ground state's bands, in r²SCAN, touch or overlap only slightly, and that functional can close a real gap."]}, "run_times": {"this_property": ["r²SCAN+SOC single point with band energies, 2 runs (5 atoms, 9×9×9 k-mesh, bands at 28 k-points): 11 to 14 s each on 4 vCPUs (AMD EPYC).", "r²SCAN+SOC single point with band energies (5 atoms, 9×9×9 k-mesh, bands at 48 k-points): 7 s on 16 vCPUs (AMD EPYC).", "BoltzTraP2, band interpolation and Boltzmann transport (5 atoms, 5 bands, 80 irreducible k-points): 5 s on 4 vCPUs (Intel Xeon).", "BoltzTraP2, band interpolation and search for valleys (5 atoms, 5 bands, 80 irreducible k-points): 2 s on 4 vCPUs (Intel Xeon).", "Together these used 4.0 vCPU-minutes."]}}